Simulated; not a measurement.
{"formula": "Mg4Mo3O12", "space_group": "Pnma", "property": "electric field gradients and quadrupole couplings", "method": {"name": "r²SCAN+U (U = 2.7 eV on Mo)", "program": "dft", "known_error": "In our tests on 74 crystals, none a known magnet or with a U, 83 quadrupole couplings lay typically 10% from the measured ones, but small ones can be far off, and in four salts with nearly degenerate d orbitals Fe's Mössbauer splittings were mostly 1.6 to 3 times too large."}, "notes": ["The gradients are for atoms at rest. Vzz is the tensor's principal value of largest size. A coupling is the size of eQVzz/h, for the isotope's tabulated quadrupole moment Q (Stone, IAEA, INDC(NDS)-0833, 2021). A site's number counts its element's sites in the structure's order.", "The gradients are those of the magnetic state, whose order, uneven filling of the orbitals or slight distortion can give a site a gradient or an asymmetry that the structure's symmetry forbids. Where it makes a site's atoms differ, the largest is given. An NQR line leaves out the hyperfine field of that order, which would split it.", "The remaining notes are on the crystal's structure and ground state.", "The gap in r²SCAN+U may be too narrow, but a U on Mo or W can also open a gap in a crystal that is really a metal.", "r²SCAN+U can choose the wrong magnetic order, or give one to a crystal that really has none.", "A U can give moments to a compound with one d electron that really has none, as it does the metal SrVO₃, and VO₂, whose ions really pair."], "caution": "Some of these results are doubtful; see the notes after them.", "values": {"sites": {"Mg1": {"Vzz_1e21_V_per_m2": 1.35, "asymmetry": 0.13, "Vzz_axis": "towards a neighbouring O", "isotope": "25Mg", "quadrupole_coupling_size_MHz": 6.48, "highest_NQR_line_MHz": 1.94}, "Mg2": {"Vzz_1e21_V_per_m2": 1.6, "asymmetry": 0.64, "Vzz_axis": "at 71° to its shortest bond (to O)", "isotope": "25Mg", "quadrupole_coupling_size_MHz": 7.7, "highest_NQR_line_MHz": 2.16}, "Mg3": {"Vzz_1e21_V_per_m2": 1.64, "asymmetry": 0.64, "Vzz_axis": "towards a neighbouring O", "isotope": "25Mg", "quadrupole_coupling_size_MHz": 7.9, "highest_NQR_line_MHz": 2.22}, "Mo1": {"Vzz_1e21_V_per_m2": -6.48, "asymmetry": 0.05, "isotope": "95Mo", "quadrupole_coupling_size_MHz": 3.45, "highest_NQR_line_MHz": 1.03}, "Mo2": {"Vzz_1e21_V_per_m2": -9.09, "asymmetry": 0.26, "isotope": "95Mo", "quadrupole_coupling_size_MHz": 4.84, "highest_NQR_line_MHz": 1.43}, "O1": {"Vzz_1e21_V_per_m2": 2.85, "asymmetry": 0.13, "isotope": "17O", "quadrupole_coupling_size_MHz": 1.76, "highest_NQR_line_MHz": 0.527}, "O2": {"Vzz_1e21_V_per_m2": 3.36, "asymmetry": 0.4, "isotope": "17O", "quadrupole_coupling_size_MHz": 2.08, "highest_NQR_line_MHz": 0.606}, "O3": {"Vzz_1e21_V_per_m2": -6.46, "asymmetry": 0.76, "isotope": "17O", "quadrupole_coupling_size_MHz": 4.0, "highest_NQR_line_MHz": 1.1}, "O4": {"Vzz_1e21_V_per_m2": 3.8, "asymmetry": 0.98, "isotope": "17O", "quadrupole_coupling_size_MHz": 2.35, "highest_NQR_line_MHz": 0.624}, "O5": {"Vzz_1e21_V_per_m2": 2.88, "asymmetry": 0.4, "isotope": "17O", "quadrupole_coupling_size_MHz": 1.78, "highest_NQR_line_MHz": 0.519}, "O6": {"Vzz_1e21_V_per_m2": 4.52, "asymmetry": 0.92, "isotope": "17O", "quadrupole_coupling_size_MHz": 2.8, "highest_NQR_line_MHz": 0.75}, "O7": {"Vzz_1e21_V_per_m2": 3.74, "asymmetry": 0.84, "isotope": "17O", "quadrupole_coupling_size_MHz": 2.32, "highest_NQR_line_MHz": 0.63}}}, "structure": {"cell": {"a": 5.145, "b": 10.599, "c": 17.074}, "sites": [["Mg", "4c", 0.0766, 0.25, 0.2495], ["Mg", "4c", 0.2775, 0.25, 0.6969], ["Mg", "8d", 0.2379, 0.0709, 0.5264], ["Mo", "4c", 0.2736, 0.25, 0.0548], ["Mo", "8d", 0.2163, 0.0343, 0.8329], ["O", "4c", 0.0611, 0.25, 0.5052], ["O", "4c", 0.3356, 0.25, 0.156], ["O", "8d", 0.0229, 0.6245, 0.2764], ["O", "8d", 0.0434, 0.623, 0.1201], ["O", "8d", 0.0815, 0.1154, 0.0362], ["O", "8d", 0.0838, 0.0045, 0.4227], ["O", "8d", 0.1757, 0.6215, 0.7916]], "relaxed_in": "r²SCAN+U (U = 2.7 eV on Mo)", "starting_structure": "a calculated one from the Materials Project"}, "ground_state": {"method": "r²SCAN+U", "program": "dft", "energy_above_hull_meV_per_atom": 58, "magnetic_order": "antiferromagnetic"}, "notes_on_the_results": {"notes": ["Where the asymmetry is near 1, Vzz's sign and axis say little.", "The remaining notes are on the crystal's structure and ground state.", "The electrons with a U may settle in several states, and this is the lowest that a search found in this cell."]}, "run_times": {"this_property": ["r²SCAN+U single point with electric field gradients (76 atoms, 48 k-points, spin-polarised): 5.0 min on 16 vCPUs (AMD EPYC)."]}}